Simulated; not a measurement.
{"formula": "CeNiAsO", "space_group": "P4/nmm", "property": "magnetic ground state among collinear orders", "method": {"name": "r²SCAN", "program": "dft", "known_error": "On compounds of Ce, Yb and the actinides in our tests, it told rightly whether a magnet has a net moment or is an antiferromagnet in 29 of 41, and gave moments to 30 of 43 that have no magnetic order."}, "notes": ["The moments are spins alone, and a site's is that within a sphere whose radius is about 0.4 of its atom's shortest bond.", "r²SCAN leaves the 4f electron of trivalent Ce at the Fermi level, which can make an insulator a metal. A partly filled 4f shell has several states in r²SCAN, and a calculation can end in one that is up to 0.1 eV per atom above the lowest.", "r²SCAN can give a metal moments that are too large, or that the real one lacks, and can choose the wrong order.", "The moment on Ce is the spin alone, without the orbital moment, which opposes the spin and is usually larger."], "caution": "Some of these results are doubtful; see the notes after them.", "values": {"magnetic_order": "antiferromagnetic", "kind_of_order_is_decided_in_this_method": true, "net_moment_μB_per_formula_unit": 0.0, "site_moments_μB": {"Ce": [0.69, -0.69]}, "list_of_orders": [{"order": "the ground state's order (spins opposed in half of the Ce–Ce pairs at 3.73 Å, half at 3.99 Å and half at 6.33 Å)", "energy_meV_per_magnetic_atom": -15.5}, {"order": "spins opposed in half of the Ce–Ce pairs at 3.73 Å, all at 3.99 Å and half at 6.33 Å", "energy_meV_per_magnetic_atom": -1.7}, {"order": "spins opposed in all of the Ce–Ce pairs at 3.73 Å, none at 3.99 Å and none at 6.33 Å", "energy_meV_per_magnetic_atom": -1.7}, {"order": "spins opposed in none of the Ce–Ce pairs at 3.73 Å, none at 3.99 Å and all at 6.33 Å", "energy_meV_per_magnetic_atom": -1.5}, {"order": "parallel spins", "energy_meV_per_magnetic_atom": 0}]}, "structure": {"origin_choice": 2, "cell": {"a": 4.005, "c": 8.124}, "sites": [["Ce", "2c", 0.25, 0.25, 0.3502], ["Ni", "2a", 0.75, 0.25, 0], ["As", "2c", 0.25, 0.25, 0.8533], ["O", "2b", 0.75, 0.25, 0.5]], "relaxed_in": "r²SCAN", "starting_structure": "a calculated one from the Materials Project"}, "measured": ["The measured magnetic order of its Ce atoms is antiferromagnetic, with k = (1/2, 0, 0), at 2 K, by neutron diffraction, on a powder (Wu et al., arXiv:1707.09645, 2017).", "The measured ordered moment of its Ce atoms is 0.37 μB, at 2 K, by neutron diffraction, on a powder (Wu et al., arXiv:1707.09645, 2017). In Ce the orbital moment opposes the spin and is often the larger, so the measured moment can't be compared with a calculated spin, and any nearness of the two is chance.", "A real order can be non-collinear, or repeat over a longer distance than any of the few arrangements that are calculated.", "An ordered moment that is measured by neutrons includes the orbital part, and in an antiferromagnet is lowered by zero-point fluctuations of the spins, while a calculated one is the spin within a sphere."], "ground_state": {"method": "r²SCAN", "program": "dft", "energy_above_hull_meV_per_atom": 0}, "notes_on_the_results": {"notes": ["By their coarse meshes of k-points, the list's energies can be several meV off.", "Spins are opposed in half of the Ce–Ce pairs at 3.73 Å and in half at 4.00 Å. The spins form alternating (102) layers, 2.9 Å apart.", "This is the lowest state found from seven collinear starts. The list's distances and energies, per Ce, are from rougher runs with fewer k-points, on the structure to which parallel spins first relaxed. With the two compared states relaxed and with the full k-points, this state lies 5.8 meV per Ce below parallel spins. The list leaves out further states, from +2.7 up.", "Parallel spins gain 12.1 meV per Ce by a distortion that changes the crystal's symmetry, to which an opposed order led, and the comparison allows for that. Much of that gain may come from another filling of the f orbitals, and not from the atoms' moves.", "In its magnetic order, a distortion strains the crystal by up to 0.3%, which is averaged out in the structure that is given."]}}